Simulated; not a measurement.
{"material": "amorphous Si₃₉B₃₅Al₂₆ oxynitride with 38% N", "family": "silicate glasses and oxynitrides", "design": {"base": "Si", "second": "Al", "second_percent": 26, "third": "B", "third_percent": 35, "fourth": null, "fourth_percent": 0, "nitrogen": 38}, "nominal_atomic_percent": {"Al": 10.72, "B": 14.44, "N": 22.33, "O": 36.43, "Si": 16.09}, "method": "One cell of this glass, which learned potentials quenched from the melt and DFT then relaxed. One cell's values scatter about the glass's. Springs kept the hot anions from pairing. So fast a quench leaves more disorder than a real glass has, and the composition may really crystallise or unmix. VASP then calculated the cells in r²SCAN+rVV10 at one k-point, without spin. A cell counts as relaxed if no force is over 0.15 eV/Å. A learned potential proposes how the ions follow a strain or a field, and directions in which it slides are pinned. That can leave one cell's modulus a fifth too high. The moduli are Voigt's averages, an upper bound. Neighbours are counted within 1.32 times the cation's usual distance to its three nearest anions, and their means are over the cations. The mean bond length averages each kind of bond's median. The formation energy is from the elements' crystals and molecules, whose runs had their own cutoff and k-meshes, with no correction. The electrons' responses are plain r²SCAN's. The spectrum is of independent electrons on a finer mesh, with the empty bands raised by HSE06's shift. Tauc's line is fitted where α is 30,000 to 200,000 per cm, and no gap is given where it ends well below the cells' lowest transitions. The index is at 633 nm, from ε∞ in a finite field, with that spectrum's dispersion.", "check_against_measurements": {"summary": "Against measurements on dense films and bulk glasses of oxides and oxynitrides, this method's mean error, and its root-mean-square error in a change, were: density 1% low and 5% (45 cases); Young's modulus 18% low and 21% (29 cases); index 1% high and 3% (34 cases); dielectric constant κ 3% low and 37% (76 cases); Tauc gap 13% low and 23% (31 cases, and 1 with no value). Over amorphous materials of all sorts, they were 1% high and 2% for 50 bond lengths, and 1% high and 13% for 53 coordination numbers. No formation energy or thermal conductivity was compared.", "properties": {"density": {"bar": "met", "least_change_taken_as_resolved": "12%"}, "Young's modulus": {"bar": "missed, with an error in a change of 21% (23% among films), against a bar of 11% and 64% for predicting no change", "least_change_taken_as_resolved": "26%"}, "refractive index": {"bar": "missed, with an error in a change of 4.1% among films, against a bar of 3.5% and 19% for predicting no change", "least_change_taken_as_resolved": "7%"}, "dielectric constant κ": {"bar": "missed, with an error in a change of 37% (45% among films), against a bar of 15% and 90% for predicting no change", "least_change_taken_as_resolved": "57%"}, "Tauc gap": {"bar": "missed, with an error in a change of 23%, against a bar of 9% and 39% for predicting no change", "least_change_taken_as_resolved": "26%"}, "mean bond length": {"bar": "missed, with an error in a change of 2.7% among films, against a bar of 2% and 22% for predicting no change", "least_change_taken_as_resolved": "4%"}, "mean coordination number": {"bar": "missed, with an error in a change of 13% (15% among films), against a bar of 10% and 69% for predicting no change", "least_change_taken_as_resolved": "17%"}}}, "caution": "Some of these results are doubtful; see the notes after them.", "atoms_in_the_cell": {"Al": 11, "B": 14, "N": 21, "O": 36, "Si": 15}, "density_g_per_cm3": 2.501, "youngs_modulus_gpa": 107.286, "mean_coordination": 3.65, "mean_bond_length_angstrom": 1.651, "formation_energy_ev_per_atom": -2.118, "static_dielectric_constant": 5.983, "refractive_index": 1.698, "tauc_gap_ev": 5.147, "bulk_modulus_gpa": 76.73, "shear_modulus_gpa": 42.34, "electronic_dielectric_constant": 2.826, "hse06_gap_between_levels_at_gamma_ev": 5.113, "failures": [], "structure_from_the_learned_potential": {"cubic_cell_side_angstrom": 10.51, "positions_angstrom": {"Al": [[6.676, 2.848, 9.4], [9.546, 6.352, 6.111], [6.703, 6.828, 5.62], [0.523, 8.172, 7.066], [9.921, 3.699, 9.356], [4.074, 8.427, 4.31], [4.917, 2.27, 4.241], [1.01, 10.449, 8.761], [8.295, 7.658, 1.336], [3.999, 9.272, 1.827], [5.77, 6.447, 2.456]], "B": [[1.947, 4.409, 2.921], [1.802, 3.429, 0.808], [0.599, 1.681, 10.43], [5.73, 3.106, 6.586], [1.368, 5.56, 10.254], [7.883, 9.595, 0.302], [6.214, 9.391, 2.28], [3.612, 9.82, 9.709], [5.501, 6.909, 8.194], [6.451, 4.524, 4.466], [3.436, 0.109, 4.558], [4.127, 3.941, 1.979], [8.747, 1.294, 10.262], [9.621, 5.752, 8.536]], "N": [[8.862, 5.312, 9.675], [4.186, 10.341, 8.435], [0.621, 1.877, 9.004], [5.36, 8.282, 2.821], [0.815, 5.993, 5.684], [9.7, 7.051, 7.947], [2.321, 8.253, 7.416], [1.882, 0.444, 7.231], [0.955, 4.305, 10.506], [10.342, 4.68, 7.849], [3.332, 1.556, 4.689], [5.595, 3.703, 5.382], [8.517, 8.473, 10.188], [5.815, 2.429, 7.737], [2.72, 3.978, 1.752], [1.657, 3.149, 6.488], [5.416, 1.765, 10.226], [7.417, 9.257, 1.616], [1.774, 6.791, 9.88], [2.16, 9.611, 9.938], [3.887, 9.729, 5.586]], "O": [[1.558, 5.691, 3.019], [8.833, 0.116, 5.433], [3.258, 9.9, 3.358], [6.663, 6.763, 8.931], [3.285, 2.408, 8.594], [7.327, 3.915, 3.628], [6.463, 1.486, 4.154], [0.429, 8.492, 1.225], [5.442, 0.122, 2.14], [1.613, 3.538, 3.901], [7.83, 0.321, 10.178], [4.311, 6.988, 8.898], [6.128, 5.87, 4.174], [2.912, 7.953, 1.534], [6.344, 4.403, 9.998], [5.503, 6.969, 6.852], [4.869, 5.023, 2.066], [9.062, 1.906, 3.533], [8.0, 5.729, 5.893], [0.691, 1.21, 4.74], [7.89, 9.096, 7.472], [9.276, 7.374, 2.725], [7.065, 6.373, 1.112], [2.5, 5.453, 7.691], [4.734, 2.64, 2.342], [3.284, 6.915, 4.583], [9.94, 1.132, 0.421], [8.468, 2.5, 9.61], [7.207, 8.41, 5.067], [4.47, 9.599, 0.187], [7.178, 2.098, 1.713], [1.076, 8.045, 3.884], [10.258, 9.409, 8.223], [9.737, 8.222, 5.759], [10.014, 9.96, 3.174], [1.559, 2.083, 0.805]], "Si": [[9.799, 0.641, 4.225], [1.716, 6.629, 4.346], [1.235, 4.789, 6.866], [10.47, 8.456, 2.796], [2.788, 6.905, 8.361], [8.909, 8.462, 8.581], [4.626, 1.477, 8.73], [7.541, 2.315, 3.302], [1.91, 2.049, 7.789], [7.247, 5.707, 10.034], [1.834, 2.332, 4.959], [3.157, 9.809, 7.114], [5.672, 1.569, 1.342], [8.346, 9.159, 5.894], [1.813, 8.253, 0.425]]}}, "structure_relaxed_by_dft": {"cubic_cell_side_angstrom": 10.492, "positions_angstrom": {"Al": [[6.644, 2.856, 9.372], [9.513, 6.359, 6.097], [6.681, 6.864, 5.602], [0.513, 8.162, 7.069], [9.878, 3.7, 9.371], [4.001, 8.382, 4.263], [4.933, 2.275, 4.222], [1.02, 10.414, 8.759], [8.279, 7.628, 1.346], [3.998, 9.256, 1.81], [5.748, 6.444, 2.463]], "B": [[1.973, 4.46, 2.88], [1.818, 3.418, 0.792], [0.617, 1.682, 10.428], [5.713, 3.117, 6.571], [1.339, 5.531, 10.26], [7.878, 9.577, 0.337], [6.212, 9.367, 2.304], [3.629, 9.778, 9.685], [5.482, 6.898, 8.183], [6.442, 4.539, 4.461], [3.437, 0.097, 4.55], [4.134, 3.931, 1.952], [8.731, 1.319, 10.287], [9.568, 5.733, 8.516]], "N": [[8.83, 5.305, 9.675], [4.183, 10.3, 8.401], [0.618, 1.83, 8.996], [5.339, 8.27, 2.83], [0.78, 5.957, 5.666], [9.655, 7.033, 7.926], [2.31, 8.202, 7.404], [1.864, 0.402, 7.2], [0.914, 4.273, 0.017], [10.303, 4.651, 7.852], [3.374, 1.542, 4.716], [5.58, 3.72, 5.369], [8.495, 8.451, 10.188], [5.809, 2.409, 7.71], [2.733, 4.035, 1.698], [1.633, 3.12, 6.47], [5.395, 1.755, 10.194], [7.419, 9.234, 1.653], [1.748, 6.761, 9.871], [2.176, 9.579, 9.934], [3.859, 9.663, 5.558]], "O": [[1.453, 5.699, 2.97], [8.864, 0.162, 5.434], [3.236, 9.886, 3.329], [6.649, 6.76, 8.915], [3.269, 2.372, 8.55], [7.318, 3.927, 3.614], [6.475, 1.486, 4.13], [0.439, 8.483, 1.239], [5.429, 0.118, 2.128], [1.788, 3.606, 3.918], [7.845, 0.323, 10.194], [4.29, 6.934, 8.893], [6.125, 5.891, 4.169], [2.928, 7.91, 1.528], [6.298, 4.404, 9.98], [5.485, 6.981, 6.84], [4.89, 4.993, 2.107], [9.069, 1.936, 3.502], [7.96, 5.74, 5.891], [0.738, 1.247, 4.65], [7.885, 9.121, 7.468], [9.267, 7.347, 2.736], [7.029, 6.363, 1.12], [2.47, 5.41, 7.683], [4.721, 2.618, 2.325], [3.253, 6.842, 4.531], [9.92, 1.224, 0.489], [8.438, 2.512, 9.601], [7.203, 8.445, 5.059], [4.502, 9.532, 0.167], [7.171, 2.103, 1.689], [1.072, 8.048, 3.9], [10.248, 9.375, 8.248], [9.725, 8.232, 5.754], [9.989, 9.954, 3.164], [1.633, 2.063, 0.775]], "Si": [[9.808, 0.674, 4.198], [1.669, 6.598, 4.327], [1.202, 4.754, 6.854], [10.449, 8.448, 2.804], [2.765, 6.857, 8.355], [8.881, 8.446, 8.581], [4.621, 1.455, 8.696], [7.543, 2.332, 3.276], [1.883, 2.011, 7.76], [7.218, 5.702, 10.028], [1.889, 2.347, 4.936], [3.144, 9.753, 7.089], [5.662, 1.558, 1.326], [8.346, 9.188, 5.889], [1.816, 8.219, 0.431]]}}, "notes_on_the_results": {"known_limit": "Over the 6 cells of amorphous Si₃₉B₃₅Al₂₆ oxynitride with 38% N, 5 of the 84 B atoms have only two neighbours. The learned potential's fast quench often leaves such atoms, so boron's coordination here, and the properties that depend on it, needn't be a real glass's."}, "run_times": ["melt and quench on the learned potential PET-MAD-S 1.6 (with VASP's single points, to correct its pressure), 6 runs (97 atoms): 2,641 to 3,030 s each on 4 vCPUs (Intel Xeon).", "r²SCAN+rVV10 relaxation in VASP, 6 runs (97 atoms): 181 to 498 s each on 16 vCPUs (AMD EPYC, Intel Xeon).", "r²SCAN response to a field in VASP, 4 runs (97 atoms): 678 to 1,167 s each on 16 vCPUs (AMD EPYC, Intel Xeon).", "r²SCAN+rVV10 force constants in VASP, 4 runs (97 atoms): 497 to 1,034 s each on 16 vCPUs (AMD EPYC).", "r²SCAN+rVV10 elastic constants in VASP, 6 runs (97 atoms): 562 to 847 s each on 16 vCPUs (AMD EPYC, Intel Xeon).", "HSE06 levels in VASP, 4 runs (97 atoms): 65 to 126 s each on 16 vCPUs (AMD EPYC, Intel Xeon).", "r²SCAN optical spectrum in VASP, 4 runs (97 atoms): 298 to 647 s each on 16 vCPUs (AMD EPYC)."]}